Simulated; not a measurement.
{"formula": "Zr2Pd2InSb", "space_group": "I-42d", "property": "piezoelectric response", "method": {"name": "r²SCAN, from the Berry phases and stresses of strained cells, the Born charges and the vibrations at Γ, at 0 K", "program": "dft", "known_error": "In our tests of r²SCAN on three crystals like wurtzite, d₃₃ was 2 to 20% from the measured one, and a soft crystal's coefficients, or those whose electrons' and atoms' parts largely cancel, can be much further off."}, "notes": ["The coefficients are the independent ones of one domain, in Voigt's notation, with x along a and y in the plane of a and b. e is for a held strain, and d for a free crystal. Both change sign in the inverted crystal.", "The values leave out spin–orbit coupling.", "The remaining notes are on the crystal's structure and ground state.", "In an intermetallic compound, boride, carbide or silicide of a transition metal, the gap in r²SCAN can be too wide as well as too narrow."], "structure": {"cell": {"a": 6.351, "c": 12.755}, "sites": [["Zr", "8c", 0, 0, 0.2455], ["Pd", "8d", 0.2559, 0.25, 0.125], ["In", "4a", 0, 0, 0], ["Sb", "4b", 0, 0, 0.5]], "relaxed_in": "r²SCAN", "starting_structure": "a calculated one from the Open Quantum Materials Database"}, "values": {"largest_longitudinal_e_C_per_m2": 0.11, "largest_longitudinal_d_pC_per_N": 0.9, "largest_shear_d_pC_per_N": 1.5, "size_of_hydrostatic_d_pC_per_N": 0.0, "largest_longitudinal_g_mV_m_per_N": 4.0, "largest_thickness_coupling_k2_percent": 0.0, "largest_shear_thickness_coupling_k2_percent": 0.1, "largest_clamped_film_e31f_C_per_m2": 0.1, "largest_harvesting_figure_GPa": 0.05, "e_C_per_m2": {"e14": -0.1, "e36": -0.09}, "d_pC_per_N": {"d14": -1.5, "d36": -1.4}, "elastic_constants_GPa": {"C11": 192, "C12": 93.2, "C13": 93.5, "C33": 188, "C44": 64.5, "C66": 64.4}}, "ground_state": {"method": "r²SCAN", "program": "dft", "energy_above_hull_meV_per_atom": 0, "magnetic_order": "none"}, "notes_on_the_results": {"notes": ["The longitudinal e is largest in size along (x, y, z) = (0.58, 0.58, 0.58), at −0.11 C/m². Of that, +0.02 comes from the electrons with the atoms held, and −0.13 from the atoms' shifts, to which the vibration at 191 cm⁻¹ (50% Pd and 48% Zr, by kinetic energy) gives −0.14.", "A plate's most nearly longitudinal thickness vibration has a coupling k² of under 0.1%, however the plate is cut. A shear thickness vibration's k² is up to 0.1%, with the normal along the lattice's [110]. Its motion is along (x, y, z) = (0.00, 0.00, 1.00), with an e of 0.10 C/m² in size and a stiffness at zero field of 64.5 GPa. The static permittivity along that normal is 23.9.", "In a film that its substrate holds in the plane, the transverse coefficient e₃₁,f, which is the charge on its faces for a stretch in the plane, is up to 0.10 C/m² in size, with the film's normal along (x, y, z) = (0.48, 0.72, 0.50). With that normal, e₃₁,f is +0.10 C/m² for a stretch along (x, y, z) = (−0.69, −0.03, 0.72), against +0.07 for one across that. Of the +0.10, −0.02 comes from the electrons with the atoms held, and +0.12 from the atoms' shifts, to which the vibration at 191 cm⁻¹ (50% Pd and 48% Zr, by kinetic energy) gives +0.18. The harvesting figure e₃₁,f²/ε is up to 0.05 GPa, with the normal along (x, y, z) = (0.48, 0.72, 0.50), where the film's relative permittivity is 23.8.", "In size, the largest longitudinal d is 0.9 pC/N, along (x, y, z) = (0.58, 0.58, 0.58). The largest voltage coefficient g of a plate with electrodes on its faces, which is d over the free crystal's permittivity, both along its normal, is 4.0 mV m/N, along (x, y, z) = (0.58, 0.58, 0.58). The largest shear coefficient of any cut is 1.5 pC/N in size, with the field along a, and the shear in the plane normal to the field. The crystal isn't polar, so an equal pressure on all sides gives no polarisation."]}, "run_times": {"this_property": ["r²SCAN DFPT Γ-point phonons, permittivity and Born charges with their ground state (12 atoms, 147 k-points, 8×8×8 k-mesh for the density and further k-points of its own for the field's response): 3.5 min on 16 vCPUs (AMD EPYC).", "r²SCAN single point with Berry-phase polarisation, 2 runs (12 atoms, 7×7×7 k-mesh): 20 to 30 s each on 4 vCPUs (AMD EPYC).", "r²SCAN single point with Berry-phase polarisation, 3 runs (12 atoms, 7×7×7 k-mesh): 17 to 42 s each on 16 vCPUs, summing to 82 s.", "Together these used 80 vCPU-minutes."]}}